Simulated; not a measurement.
{"formula": "NbRh2Cu", "space_group": "P4/mmm", "property": "Bader charges", "method": {"name": "r²SCAN, with Bader's analysis of the density", "program": "our DFT code", "known_error": "In our tests on over 100 crystals, our DFT code's and VASP's mean charges of an element differed by 0.01 e in the median, and by about 0.3 e at most, in perchlorates, where our DFT code's match a calculation with all the electrons."}, "notes": ["A Bader charge is not an oxidation state: in a salt it's usually smaller, and in an alloy it also counts how the atoms share the space.", "Our own script averages the atoms' charges, and gives any maximum of the density on a bond between two like atoms of a non-metal or metalloid to those atoms.", "Electrons between the atoms, as in an electride, count as an atom's unless the density has a maximum there."], "structure": {"cell": {"a": 3.975, "c": 3.552}, "sites": [["Nb", "1a", 0, 0, 0], ["Rh", "2e", 0, 0.5, 0.5], ["Cu", "1c", 0.5, 0.5, 0]], "relaxed_in": "r²SCAN", "starting_structure": "a calculated one from the Alexandria database"}, "values": {"mean_charges_e": {"Nb": 1.43, "Rh": -0.7, "Cu": -0.04}, "mean_basin_volumes_Å3": {"Nb": 12.2, "Rh": 16.2, "Cu": 11.4}}, "ground_state": {"method": "r²SCAN", "program": "our DFT code", "energy_above_hull_meV_per_atom": 0, "magnetic_order": "none"}, "run_times": {"this_property": ["Our DFT code, r²SCAN single point with Bader charges (4 atoms, 3,744 k-points): 24 s on 4 vCPUs (AMD EPYC)."]}}